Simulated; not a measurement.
{"formula": "YTa2Co9", "space_group": "R-3m", "property": "plasma frequency and Fermi velocity", "method": {"name": "r²SCAN", "program": "The DFT code and BoltzTraP2 26.3.1", "known_error": "In our tests on 28 metals, its plasma frequencies missed the measured ones by 13% in the median and were mostly too high, most of all in the magnets Fe and FeSn, at 1.7 and 2.6 times the measured."}, "notes": ["BoltzTraP2 interpolated the bands from 1030 irreducible k-points. The sums over the Fermi surface are at 300 K, without spin–orbit coupling. The plasma frequency is Drude's, unscreened. All electrons are taken to have one mean free path λ, which isn't calculated. Correlations that make electrons heavier are left out.", "These are the figures of the magnetic order that is given, and can change much with that order.", "The remaining notes are on the crystal's structure and ground state.", "r²SCAN puts the magnetic metals Cr, Fe and Co too low in energy beside many of their compounds, so one that has been made can seem unstable, most of all where that element is among its competing phases.", "r²SCAN can give a metal moments that are too large, or that the real one lacks, and can choose the wrong order."], "structure": {"cell": {"a": 4.815, "c": 23.563}, "sites": [["Y", "3a", 0, 0, 0], ["Ta", "6c", 0, 0, 0.1448], ["Co", "3b", 0, 0, 0.5], ["Co", "6c", 0, 0, 0.333], ["Co", "18h", 0.1654, 0.8346, 0.248]], "relaxed_in": "r²SCAN", "starting_structure": "a calculated one from the Alexandria database"}, "values": {"plasma_frequency_eV": 2.52, "rms_fermi_velocity_1e5_m_per_s": 1.72, "resistivity_times_mean_free_path_1e-16_ohm_m2": 15.9, "lowest_plasma_frequency_eV": 2.41, "highest_plasma_frequency_eV": 2.58, "resistivity_times_mean_free_path_along_best_axis_1e-16_ohm_m2": 14.9, "resistivity_times_mean_free_path_along_worst_axis_1e-16_ohm_m2": 18.2, "spin_polarisation_of_current_percent": 31}, "ground_state": {"method": "r²SCAN", "program": "dft", "energy_above_hull_meV_per_atom": 58, "magnetic_order": "ferromagnetic"}, "notes_on_the_results": {"notes": ["The plasma frequency is 2.58 eV in the ab plane and 2.41 along c, with a root mean square of 2.52.", "The resistivity times λ is 14.9 × 10⁻¹⁶ Ω m² in the ab plane and 18.2 along c, with a harmonic mean of 15.9.", "The mean plasma frequency is 2.04 eV for the majority spin and 1.48 eV for the minority spin, which add in squares. In these sums the two spins have 0.31 and 0.77 states per eV and atom, with root-mean-square velocities of 2.61 and 1.19 × 10⁵ m/s. With one relaxation time, the current's spin polarisation is 31%, in favour of the majority spin."]}, "run_times": {"this_property": ["r²SCAN single point with band energies, 10 runs (12 atoms, 500 k-points, spin-polarised): from 19 s (bands at 198 k-points) to 67 s (bands at 144 k-points) on 16 vCPUs, summing to 5.3 min.", "BoltzTraP2, band interpolation and Boltzmann transport, 4 runs (12 atoms): from 7 s (24 bands, 58 irreducible k-points) to 14 s (25 bands, 1,030 irreducible k-points) on 4 vCPUs (Intel Xeon), summing to 37 s.", "Together these used 88 vCPU-minutes."]}}